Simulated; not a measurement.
{"formula": "CsNaS", "space_group": "P4/nmm", "property": "Seebeck coefficient against doping and temperature", "of": {"carriers": "holes"}, "method": {"name": "Boltzmann equation at a constant relaxation time, on HSE06's bands with spin–orbit coupling, as our own script fitted them to its levels and r²SCAN's", "program": "The DFT code and BoltzTraP2 26.3.1", "known_error": "In our only tests with gaps over 1 eV in r²SCAN, on three oxides and TiCoSb, whose gaps reach 2.2 eV, it fell short of all 14 measured coefficients, typically by a third."}, "notes": ["BoltzTraP2 interpolated the bands from 79 k-points that symmetry leaves distinct, and misses further points near the edges by about 4 meV.", "Each mass is that of one parabolic band with as many holes and the same conductivity or Seebeck coefficient.", "The values without an axis are for grains of all orientations side by side.", "While one sign of carrier conducts, the coefficient depends on how the relaxation time changes with energy, and not on its length. The second set of values has scattering in proportion to the density of states, which in doped crystals missed measurements by more, nearly always falling short, and sometimes had the wrong sign.", "Doping only moves the Fermi level in the static crystal's bands, which is crude at 10²¹ per cm³. Phonon drag and polarons are left out, and whether the crystal can be so doped or so heated isn't calculated.", "The remaining notes are on the crystal's structure and ground state.", "The gap in r²SCAN+rVV10 is typically 20 to 30% too narrow, by our tests."], "caution": "The crystal's structure or ground state is in some doubt; see the notes after the results.", "values": {"net_doping_per_cm3": [1e+18, 1e+19, 1e+20, 1e+21], "seebeck_coefficient_microvolt_per_K": {"300 K": [567, 371, 198, 99], "600 K": [734, 536, 344, 187], "900 K": [817, 619, 422, 238]}, "seebeck_coefficient_with_scattering_by_density_of_states_microvolt_per_K": {"300 K": [477, 282, 107, -5], "600 K": [607, 409, 217, 60], "900 K": [693, 495, 299, 122]}, "seebeck_coefficient_by_axis_microvolt_per_K": {"a": {"300 K": [567, 372, 200, 107], "600 K": [740, 542, 351, 192], "900 K": [820, 622, 426, 241]}, "c": {"300 K": [565, 369, 186, 58], "600 K": [702, 504, 312, 157], "900 K": [794, 596, 400, 222]}}, "conductivity_over_relaxation_time_1e18_per_ohm_m_s": {"300 K": [0.015, 0.15, 1.4, 9.4], "600 K": [0.0095, 0.095, 0.92, 7.4], "900 K": [0.0068, 0.068, 0.67, 6.0]}, "conductivity_over_relaxation_time_by_axis_1e18_per_ohm_m_s": {"a": {"300 K": [0.019, 0.19, 1.7, 12], "600 K": [0.012, 0.12, 1.2, 9.6], "900 K": [0.0087, 0.087, 0.86, 7.8]}, "c": {"300 K": [0.0089, 0.088, 0.82, 4.2], "600 K": [0.0047, 0.046, 0.44, 3.1], "900 K": [0.0029, 0.029, 0.28, 2.4]}}, "fermi_level_below_the_valence_band_top_eV": {"300 K": [-0.1, -0.04, 0.03, 0.13], "600 K": [-0.29, -0.17, -0.05, 0.09], "900 K": [-0.52, -0.34, -0.16, 0.03]}, "conductivity_mass_in_electron_masses": {"300 K": [1.8, 1.8, 2.0, 3.0], "600 K": [3.0, 3.0, 3.1, 3.8], "900 K": [4.2, 4.2, 4.2, 4.7]}, "seebeck_mass_in_electron_masses": {"300 K": [1.8, 1.8, 2.0, 3.6], "600 K": [3.2, 3.2, 3.4, 4.3], "900 K": [4.1, 4.1, 4.1, 4.4]}, "highest_power_factor_over_relaxation_time_1e10_W_per_m_K2_s": {"300 K": 9.2, "600 K": 26, "900 K": 34}, "doping_at_that_power_factor_per_cm3": {"300 K": 1e+21, "600 K": 1e+21, "900 K": 1e+21}, "seebeck_coefficient_at_that_power_factor_microvolt_per_K": {"300 K": 99, "600 K": 187, "900 K": 238}, "with_a_coefficient_of_at_least_100_microvolt_per_K": {"highest_power_factor_over_relaxation_time_1e10_W_per_m_K2_s": {"300 K": 9.2}, "doping_at_that_power_factor_per_cm3": {"300 K": 1e+21}, "seebeck_coefficient_at_that_power_factor_microvolt_per_K": {"300 K": 100}}, "gap_of_these_bands_eV": 3.56}, "structure": {"origin_choice": 2, "cell": {"a": 4.763, "c": 7.806}, "sites": [["Cs", "2c", 0.25, 0.25, 0.3523], ["Na", "2a", 0.75, 0.25, 0], ["S", "2c", 0.25, 0.25, 0.8078]], "relaxed_in": "r²SCAN+rVV10", "starting_structure": "a measured one from the Crystallography Open Database"}, "ground_state": {"method": "r²SCAN+rVV10", "program": "dft", "energy_above_hull_meV_per_atom": 0, "magnetic_order": "none"}, "notes_on_the_results": {"notes": ["The bands are r²SCAN's, corrected by a fit to HSE06's own levels at 58 k-points. Near the edges the fit misses a point that is left out of it by about 8 meV, on average.", "The bands have a gap of 3.56 eV, against a gap of 3.01 eV in r²SCAN with spin–orbit coupling.", "Within 0.3 eV of their top, the valence bands have maxima at Z (one valley), at Z (one valley, 0.10 eV lower), at a point near k = (0.29, 0, 0.1) (4 valleys, 0.16 eV lower), at a point near k = (0.14, 0.14, 0.23) (one valley, 0.22 eV lower) and further off at other points. Here k is in the reciprocal axes of the conventional cell. Valleys with a barrier of under 15 meV between them count as one.", "The highest power factor is sought among the dopings of 10¹⁷ to 10²¹ per cm³ that give the coefficient the carriers' own sign, and leave the Fermi level within 0.5 eV of the gap. At 300, 600 and 900 K it is still rising at one of those limits. At 300 K its coefficient is under 100 μV/K in size, so the carriers' own conduction of heat would leave a poor thermoelectric.", "The remaining notes are on the crystal's structure and ground state.", "Learned potentials relaxed some other structures of this formula and put them higher, and DFT didn't calculate them, so one may still be lower."]}, "run_times": {"this_property": ["r²SCAN single point, 2 runs (6 atoms): 5 s (75 k-points) and 6 s (216 k-points) on 4 vCPUs (AMD EPYC).", "r²SCAN single point with band energies, 4 runs (6 atoms, 75 k-points): from 4 s (bands at 14 k-points) to 7 s (bands at 59 k-points) on 4 vCPUs (AMD EPYC), summing to 19 s.", "r²SCAN+SOC single point with band energies, 3 runs (6 atoms, 75 k-points): from 6 s (bands at 37 k-points) to 9 s (bands at 52 k-points) on 16 vCPUs (AMD EPYC), summing to 22 s.", "r²SCAN+SOC single point with band energies (6 atoms, 75 k-points, bands at 10 k-points): 10 s on 4 vCPUs (AMD EPYC).", "Gaussian-process model of a hybrid's correction to the bands, 3 runs: 1 s each on 4 vCPUs (Intel Xeon), summing to 3 s.", "HSE06+SOC single point with band energies, 2 runs (6 atoms, 32 k-points, light settings): 47 s (bands at 20 k-points) and 60 s (bands at 28 k-points) on 16 vCPUs (AMD EPYC).", "BoltzTraP2, band interpolation and Boltzmann transport (6 atoms, 8 bands, 79 irreducible k-points): 4 s on 4 vCPUs (Intel Xeon).", "BoltzTraP2, band interpolation and search for valleys (6 atoms, 8 bands, 79 irreducible k-points): 2 s on 4 vCPUs (Intel Xeon).", "Together these used 38 vCPU-minutes."]}}